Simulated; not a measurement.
{"formula": "Ca4BiAsBr2", "space_group": "P2/m", "property": "spin–orbit splittings at the band edges", "method": {"name": "r²SCAN with spin–orbit coupling", "program": "dft", "known_error": "In our tests on 11 semiconductors with no atom heavier than tellurium, r²SCAN's split-off energies were typically 5% under the measured ones (in Carrier and Wei, arXiv:cond-mat/0403409), while its gaps are usually too narrow, and its spin splittings have had only one test against measurement (Sakano et al., arXiv:1205.3005)."}, "notes": ["The bands, and so the gap, were made self-consistent with spin–orbit coupling, with no atom moved.", "The crystal has an inversion, which with time reversal keeps every level twofold, so no band's spins are split.", "The remaining notes are on the crystal's structure and ground state.", "Without spin–orbit coupling, the gap in r²SCAN+rVV10 of a compound of Pb, Bi or Po can be far wider than the real one, as it is in PbTe and Bi₂Te₃.", "With spin–orbit coupling a gap in r²SCAN+rVV10 is usually too narrow, so it needn't be nearer the real one than the gap without."], "caution": "Some of these results are doubtful; see the notes after them.", "values": {"r²SCAN_gap_without_the_coupling_eV": 1.1, "r²SCAN_gap_with_the_coupling_eV": 0.82, "valence_top_at": "Γ", "conduction_bottom_at": "Γ", "valence_spin_splitting_meV": 0, "valence_spin_splitting_coefficient_α_eV_Å": 0, "conduction_spin_splitting_meV": 0, "conduction_spin_splitting_coefficient_α_eV_Å": 0}, "structure": {"cell": {"a": 7.492, "b": 4.43, "c": 7.72, "beta": 110.22}, "sites": [["Ca", "2m", 0.2152, 0, 0.7273], ["Ca", "2n", 0.2202, 0.5, 0.2554], ["Bi", "1a", 0, 0, 0], ["As", "1f", 0, 0.5, 0.5], ["Br", "1e", 0.5, 0.5, 0], ["Br", "1g", 0.5, 0, 0.5]], "relaxed_in": "r²SCAN+rVV10", "starting_structure": "a calculated one from the Alexandria database"}, "ground_state": {"method": "r²SCAN+rVV10", "program": "dft", "energy_above_hull_meV_per_atom": 73, "magnetic_order": "none"}, "notes_on_the_results": {"notes": ["Without the coupling, the valence edge at Γ has three levels within 827 meV. With it, the second pair of levels there lies 497 meV lower than the first, and the third 1.24 eV lower. The closest fit to one threefold level has a split-off energy of 782 meV. That doesn't count as a value, since levels so far apart may be unrelated, and fit by chance.", "Without the coupling, the conduction edge isn't a threefold level that lies clear of the other bands, so it gets no split-off energy."]}, "run_times": {"this_property": ["r²SCAN single point, 2 runs (8 atoms): 5 s (45 k-points) and 15 s (168 k-points) on 4 vCPUs.", "r²SCAN single point with band energies, 2 runs (8 atoms, 45 k-points): 19 s (bands at 27 k-points) and 27 s (bands at 108 k-points) on 4 vCPUs (Intel Xeon).", "r²SCAN+SOC single point with band energies (8 atoms, 45 k-points, with a search for the band edges over many further k-points): 11 s on 16 vCPUs (Intel Xeon).", "Together these used 7.3 vCPU-minutes."]}}